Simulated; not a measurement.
{"formula": "SrIr4Bi12", "space_group": "Im-3", "property": "plasma frequency and Fermi velocity", "method": {"name": "r²SCAN+rVV10", "program": "The DFT code and BoltzTraP2 26.3.1", "known_error": "In our tests on 28 metals, its plasma frequencies missed the measured ones by 13% in the median and were mostly too high, most of all in the magnets Fe and FeSn, at 1.7 and 2.6 times the measured."}, "notes": ["BoltzTraP2 interpolated the bands from 1471 irreducible k-points. The sums over the Fermi surface are at 300 K, without spin–orbit coupling. The plasma frequency is Drude's, unscreened. All electrons are taken to have one mean free path λ, which isn't calculated. Correlations that make electrons heavier are left out."], "values": {"plasma_frequency_eV": 2.4, "rms_fermi_velocity_1e5_m_per_s": 4.12, "resistivity_times_mean_free_path_1e-16_ohm_m2": 41.9}, "structure": {"cell": {"a": 9.769}, "sites": [["Sr", "2a", 0, 0, 0], ["Ir", "8c", 0.25, 0.25, 0.25], ["Bi", "24g", 0, 0.1583, 0.3367]], "relaxed_in": "r²SCAN+rVV10", "starting_structure": "a calculated one from the Alexandria database"}, "ground_state": {"method": "r²SCAN+rVV10", "program": "dft", "energy_above_hull_meV_per_atom": 7, "magnetic_order": "none"}, "notes_on_the_results": {"notes": ["On their own k-mesh, these sums have 0.36 states per eV and atom at the Fermi level."]}, "run_times": {"this_property": ["r²SCAN+rVV10 single point with band energies, 12 runs (17 atoms, 5×5×5 k-mesh): from 11 s (bands at 18 k-points) to 4.1 min (bands at 736 k-points) on 16 vCPUs, summing to 12 min.", "BoltzTraP2, band interpolation and Boltzmann transport, 6 runs (17 atoms, 5 bands): from 2 s (18 irreducible k-points) to 19 s (1,471 irreducible k-points) on 4 vCPUs (Intel Xeon), summing to 35 s.", "Together these used 3.2 vCPU-hours."]}}